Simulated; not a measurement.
{"formula": "Fe14ZnGe", "space_group": "Cmmm", "property": "magnetic ground state among collinear orders", "method": {"name": "r²SCAN", "program": "dft", "known_error": "On metals of V to Ni other than oxides and halides in our tests, it told rightly whether a magnet has a net moment or is an antiferromagnet in 82 of 96, made strong magnets' net moments 14% too large on average, and gave moments to 13 of 22 that have no magnetic order. Its competing phases and elements may have used any of our builds. Put on one zero, their energies agreed within 0.13 meV per atom in nine of ten, but about one magnetic run in fifty ended in another state."}, "notes": ["The moments are spins alone, and a site's is that within a sphere whose radius is about 0.4 of its atom's shortest bond.", "A label such as Fe1 counts that element's sites, in the structure's order.", "Moments that are too large can reverse the polarisation's sign, as they do in iron.", "r²SCAN puts the magnetic metals Cr, Fe and Co too low in energy beside many of their compounds, so one that has been made can seem unstable, most of all where that element is among its competing phases.", "In our tests r²SCAN made most magnetic metals' net moments too large, a few by over half. A weak moment can be several times too large, and even a large one may not be real."], "caution": "Some of these results are doubtful; see the notes after them.", "values": {"magnetic_order": "ferromagnetic", "kind_of_order_is_decided_in_this_method": true, "net_moment_μB_per_formula_unit": 36.52, "magnetisation_T": 2.23, "site_moments_μB": {"Fe1": 2.78, "Fe2": 2.73, "Fe3": 2.85, "Fe4": 2.67, "Fe5": 2.76, "Fe6": 2.76, "Zn": -0.09, "Ge": -0.11}, "spin_polarisation_at_fermi_level_percent": -33, "list_of_orders": [{"order": "parallel spins", "energy_meV_per_magnetic_atom": 0}, {"order": "spins opposed in none of the Fe2–Fe6 pairs at 2.46 Å, none of the Fe1–Fe6 pairs at 2.47 Å, half of the Fe4–Fe5 pairs at 2.48 Å and none of the Fe4–Fe4 pairs at 2.98 Å", "energy_meV_per_magnetic_atom": 57}, {"order": "spins opposed in none of the Fe2–Fe6 pairs at 2.46 Å, none of the Fe1–Fe6 pairs at 2.47 Å, half of the Fe4–Fe5 pairs at 2.48 Å and all of the Fe4–Fe4 pairs at 2.98 Å", "energy_meV_per_magnetic_atom": 63}, {"order": "spins opposed in all of the Fe2–Fe6 pairs at 2.46 Å, none of the Fe1–Fe6 pairs at 2.47 Å, none of the Fe4–Fe5 pairs at 2.48 Å and none of the Fe4–Fe4 pairs at 2.98 Å", "energy_meV_per_magnetic_atom": 107}]}, "structure": {"cell": {"a": 5.956, "b": 8.016, "c": 8.01}, "sites": [["Fe", "2a", 0, 0, 0], ["Fe", "2b", 0.5, 0, 0], ["Fe", "4e", 0.25, 0.25, 0], ["Fe", "4f", 0.25, 0.25, 0.5], ["Fe", "8n", 0, 0.2493, 0.2532], ["Fe", "8o", 0.2513, 0, 0.2452], ["Zn", "2c", 0.5, 0, 0.5], ["Ge", "2d", 0, 0, 0.5]], "relaxed_in": "r²SCAN", "starting_structure": "a calculated one from the Alexandria database"}, "ground_state": {"method": "r²SCAN", "program": "dft", "energy_above_hull_meV_per_atom": 23}, "notes_on_the_results": {"notes": ["By their coarse meshes of k-points, the list's energies can be several meV off.", "The polarisation is averaged over about 0.1 eV, and is negative since it favours the minority spin.", "This is the lowest state found from 42 collinear starts. The list's distances and energies, per Fe, are from rougher runs with fewer k-points, on the structure relaxed from parallel spins. With the two compared states relaxed and with the full k-points, the best other state lies 53 meV per Fe higher. The list leaves out further states, from +106 up."]}}